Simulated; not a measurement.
{"formula": "Zr2AuZn", "space_group": "P4/mmm", "property": "Bader charges", "method": {"name": "r²SCAN, with Bader's analysis of the density", "program": "our DFT code", "known_error": "In our tests on over 100 crystals, our DFT code's and VASP's mean charges of an element differed by 0.01 e in the median, and by about 0.3 e at most, in perchlorates, where our DFT code's match a calculation with all the electrons."}, "notes": ["A Bader charge is not an oxidation state: in a salt it's usually smaller, and in an alloy it also counts how the atoms share the space.", "Our own script averages the atoms' charges, and gives any maximum of the density on a bond between two like atoms of a non-metal or metalloid to those atoms.", "Electrons between the atoms, as in an electride, count as an atom's unless the density has a maximum there.", "The values leave out spin–orbit coupling."], "caution": "The crystal's structure or ground state is in some doubt; see the notes after the results.", "structure": {"cell": {"a": 3.115, "c": 7.817}, "sites": [["Zr", "2g", 0, 0, 0.2586], ["Au", "1c", 0.5, 0.5, 0], ["Zn", "1d", 0.5, 0.5, 0.5]], "relaxed_in": "r²SCAN", "starting_structure": "a calculated one from the Alexandria database"}, "values": {"mean_charges_e": {"Zr": 1.23, "Au": -1.37, "Zn": -1.08}, "mean_basin_volumes_Å3": {"Zr": 16.0, "Au": 24.1, "Zn": 19.9}}, "ground_state": {"method": "r²SCAN", "program": "our DFT code", "energy_above_hull_meV_per_atom": 67, "magnetic_order": "none", "kind_of_order_is_decided_in_this_method": false}, "notes_on_the_results": {"notes": ["The remaining notes are on the crystal's structure and ground state.", "The magnetic order is undecided, since the lowest states are too close to rank with confidence."]}, "run_times": {"this_property": ["Our DFT code, r²SCAN single point with Bader charges (4 atoms, 2,700 k-points): 20 s on 4 vCPUs (AMD EPYC)."]}}